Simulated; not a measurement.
{"formula": "VW2Al", "space_group": "P4_2/mmc", "property": "optical response and colour of a metal", "method": {"name": "r²SCAN", "program": "dft", "known_error": "In our tests on 21 metals, its reflectance near 633 nm missed the measured one by 4 percentage points in the median, but by 19 to 28 in copper, TiN and AuAl₂, and in an earlier test by 38 in VN."}, "notes": ["The spectrum is that of independent particles, without local fields or spin–orbit coupling. The free electrons' damping isn't calculated, but taken as 0.1 eV. The transitions between bands are smeared by 0.1 eV, and their lifetimes, which would smooth peaks and dips, are left out.", "A reflectance is a flat surface's at normal incidence, and the colour is that of its mirror reflection in daylight. They and ε are means over polarisations. The film is free-standing and has that mean ε, and the sunlight is AM1.5G. The sphere is far smaller than the wavelength, and a value for a range is a mean over photon energy.", "The lowest plasmon is taken as the first energy at which ε₁ rises through zero with an ε₂ under 2, or under 5 if that zero is sharp. The strongest peak of energy loss can lie far higher. Over 8 eV ε₁ often grazes zero, so the plasmon can be many eV wide, and another zero could have counted. Its energy hasn't been tested against measurement."], "values": {"unscreened_plasma_energy_of_free_electrons_eV": 2.47, "least_unscreened_plasma_energy_over_polarisations_eV": 2.22, "polarisation_of_plasmon_and_onset": "along c", "lowest_plasmon_eV": 21.63, "interband_onset_eV": null, "reflectance_percent": {"450 nm": 58, "550 nm": 57, "633 nm": 57, "650 nm": 57}, "permittivity_at_633_nm": {"ε1": 5.0, "ε2": 28}, "interband_ε2": {"0.5 eV": 80, "0.75 eV": 60, "1 eV": 48, "1.25 eV": 42, "1.5 eV": 39, "2 eV": 28, "3 eV": 23, "5 eV": 14}, "colour_CIELAB": {"L*": 80, "a*": 0, "b*": -1, "C*": 1}, "sunlight_absorbed_by_an_opaque_piece_percent": 39, "daylight_through_a_10_nm_film_percent": 15, "width_of_hyperbolic_range_eV": 0.0, "absorption_of_a_small_sphere_in_water_um2_per_um3": {"400 to 700 nm": 9.5, "700 to 1350 nm": 3.3}, "mean_interband_ε2_from_800_to_2500_nm": 51}, "structure": {"cell": {"a": 4.968, "c": 4.814}, "sites": [["V", "2e", 0, 0, 0.25], ["W", "4k", 0.2493, 0.5, 0.5], ["Al", "2c", 0, 0.5, 0]], "relaxed_in": "r²SCAN", "starting_structure": "a calculated one from the Open Quantum Materials Database"}, "ground_state": {"method": "r²SCAN", "program": "dft", "energy_above_hull_meV_per_atom": 40, "magnetic_order": "none"}, "notes_on_the_results": {"notes": ["The free electrons' plasma energy is 2.47 eV (2.2 across c and 2.9 along c). The plasmon is given for light polarised along c, where the crystal conducts best. That polarisation's ε₁ first rises through zero at 0.32 eV, but with an ε₂ of 137 that is too damped to count as a plasmon. The lowest zero that is sharp, or has little loss, is the plasmon at 21.63 eV.", "For light polarised along c, the ε₂ of the transitions between bands is already over 1 at 0.3 eV, the lowest energy that is looked at, so no onset is given. A clear window, in which it stays under 1 just above the plasmon, is looked for only where the plasmon lies under 5 eV.", "The absorption of a small sphere of it in water has no strong, clear peak between 0.5 and 5 eV, but rises to 37 μm² per μm³ by 5 eV. The sphere's plasmon needs ε₁ near −3.5 and a small ε₂.", "From 0.98 eV to 1.95 eV, ε₁ is negative for one polarisation and positive for another, and that is the widest of several such stretches. But to count as hyperbolic it has to be larger in size than ε₂ in both, and no such range is 0.05 eV wide. Within that stretch it comes nearest at 1.24 eV, where ε is 18 + 41i across c and −10 + 45i along c.", "The remaining notes are on the crystal's structure and ground state.", "Another structure of this formula, one from OQMD in space group Ama2, lies 22 meV per atom below the crystal."]}, "run_times": {"this_property": ["r²SCAN single point with independent-particle optics (8 atoms, 490 k-points, 245-point k-mesh for the optics, 113 bands, k·p interpolation between the k-points): 50 s on 4 vCPUs (Intel Xeon)."]}}